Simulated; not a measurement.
{"formula": "LaNbSn", "space_group": "P4/nmm", "property": "Mössbauer parameters", "of": {"nucleus": "119Sn"}, "method": {"name": "r²SCAN", "program": "dft", "known_error": "In our tests its isomer shifts missed 27 measured ones by 0.12 mm/s on average, and its splittings were typically a quarter off, and too large for tin(II)."}, "notes": ["The parameters are for atoms at rest. Velocities are for the γ ray of 23.87 keV. The splitting has the sign of eQVzz, for the excited level's tabulated quadrupole moment Q of −132 mb (Stone, IAEA, INDC(NDS)-0833, 2021).", "The hyperfine field rests on the calculated magnetic order, leaves out its orbital and dipolar parts, and isn't given as a value. At Sb in Pd₂MnSb it was 15% too large (Phys. Rev. C 13, OSTI 7362589).", "The isomer shift is against CaSnO₃ or SnO₂, from the density at the nucleus by a straight line that is fitted to the measured shifts of 27 sites. How well it ranks similar crystals hasn't been tested.", "Spin–orbit coupling is left out, which can move the gradients at and beside Sn. In our tests it moved some heavy elements' by next to nothing, and Bi's in Bi₂Se₃ by over half.", "The gradients are those of the magnetic state, whose order, uneven filling of the orbitals or slight distortion can give a site a gradient or an asymmetry that the structure's symmetry forbids.", "The remaining notes are on the crystal's structure and ground state.", "r²SCAN can give a metal moments that are too large, or that the real one lacks, and can choose the wrong order."], "structure": {"origin_choice": 2, "cell": {"a": 4.28, "c": 8.769}, "sites": [["La", "2c", 0.25, 0.25, 0.3538], ["Nb", "2a", 0.75, 0.25, 0], ["Sn", "2c", 0.25, 0.25, 0.7729]], "relaxed_in": "r²SCAN", "starting_structure": "a calculated one from the Alexandria database"}, "values": {"sites": {"Sn": {"isomer_shift_mm_per_s": 1.77, "quadrupole_splitting_mm_per_s": 0.13, "Vzz_1e21_V_per_m2": -1.57, "asymmetry": 0, "Vzz_axis": "along c", "contact_hyperfine_field_T": null}}}, "ground_state": {"method": "r²SCAN", "program": "dft", "energy_above_hull_meV_per_atom": 145, "magnetic_order": "ferromagnetic"}, "notes_on_the_results": {"notes": ["At Sn the calculation gives a contact hyperfine field of −6.8 T, counted as positive along the crystal's net spin moment.", "By Löwdin's projections, Sn's valence shell holds 1.30 s and 3.10 p electrons, of which the p orbital along the axis of Vzz holds 1.09 electrons, and the two across it 1.01 each on average. These counts move charge from anions to cations, so they compare only between sites with like neighbours, and to about 0.03 electron. In our tests an imbalance of under 0.2 electron followed the gradient poorly. In a few test crystals an s electron was worth about +3.6 mm/s of shift, and a p electron −0.4."]}, "run_times": {"this_property": ["r²SCAN single point with electric field gradients, 2 runs (6 atoms, spin-polarised): 28 s (1,152 k-points) and 45 s (2,400 k-points) on 16 vCPUs (Intel Xeon).", "r²SCAN single point (6 atoms, 512 k-points, spin-polarised): 62 s on 4 vCPUs (Intel Xeon).", "Together these used 24 vCPU-minutes."]}}